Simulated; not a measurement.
{"step": "NH2N* → NHN* + H*", "face": "Mo(321)", "about": "Part of a network of reactions for the thermal atomic layer deposition of Mo on itself. The slab was cut from the crystal at rev-vdW-DF2's lattice (a = 3.149 Å), and is 8.2 Å thick, with its lowest 45% of atoms held. It has narrow (110) terraces, between close-packed steps. In rev-vdW-DF2's tests of this slab with Cl, CO and an adatom, a finer k-mesh than the energies' moved an energy of adsorption by up to 0.02 eV (0.9%), a wider cell (where the site was the same) by 0.010 eV (0.5%), and more held layers by 0.007 eV (0.4%), where the percentages are of those energies' mean size.", "method": "Plane-wave PAW DFT in our DFT code. rev-vdW-DF2 made the structures and vibrations, from starts that learned potentials proposed, and r²SCAN+rVV10, optB88-vdW and RPBE are single points on those structures. optB88-vdW is close kin to rev-vdW-DF2, so their agreement shows little, and RPBE has no dispersion, so it binds large fragments too weakly. A star marks what is adsorbed. Each fragment is alone in its cell on a clean face, where a film that grows is crowded and rough. Energies are electronic, with no zero-point energy unless they say so. The slab is Mo66, with its lowest 30 atoms held, in a cell of 1.11 nm² by 22.5 Å, with a dipole correction. Its k-mesh is 2×2 shifted for structures and 3×3 for energies, which are extrapolated from a Gaussian smearing of 0.2 eV. Each energy had a search for lower electronic states. rev-vdW-DF2's also tested for a magnet, and the other methods have spin only where it found one. Wavenumbers are with the slab held still, so by the reduced mass the stretch of a bond to one of its atoms is too low, by up to about half where that atom is much the lighter. Reactants and products are each at their lowest found, and apart, from runs that aren't among those timed here. Atoms count as bonded within 1.22 times the sum of their covalent radii plus 0.1 Å, and hollows of different stacking aren't told apart.", "search": "The learned potential PET-MAD began 18 scans and 40 guesses with the bonds half made, and refined the lowest, which it also tried at 24 other places. Another learned potential climbed from 32 copies of the lowest tops. DFT tried 3 of the lowest paths, and a lower one may exist. Moves between sites and conformers are taken to be faster than the step. One calculator jumped between all these structures, which is the likely cause of any warning on its trajectory's energy.", "known_errors": ["Against 15 barriers of small molecules on Ru, Rh, Ir and NiAl, derived from measurements (three are those of functionals that match molecular beams, one of them RPBE), the mean absolute error was 0.41 eV (46% of the mean size) in rev-vdW-DF2, 0.50 (55%) in r²SCAN+rVV10, 0.35 (39%) in optB88-vdW and 0.16 (18%) in RPBE. On average rev-vdW-DF2 put the 7 from the gas 0.56 eV (77%) too low, the 5 splittings on the surface 0.29 eV (31%) too low and the 3 recombinations 0.28 eV (22%) too high. In rev-vdW-DF2, 29 differences between them of over 0.2 eV (0.87 on average) were 58% off, and 86% had the right sign. So rev-vdW-DF2 missed our pass mark (0.2 eV and 25%, with differences under 50% off and 85% right in sign). RPBE met it. Trends between faces are barely tested. No measured case had a halogen, a precursor or a large ligand, or was on Mo or a silicide.", "A random 162 steps were searched again on PET-MAD alone, about three times as hard and from another seed. In rev-vdW-DF2 its top was over 0.1 eV lower (about 14% of a typical barrier) in 24, and that much higher in 11. Only 10 of the lower ones were converged saddles that lead to the products, and those were at most 0.5 eV lower.", "As a test of the program alone, VASP made r²SCAN+rVV10 single points on the same structures for 1099 steps of smaller fragments without spin. Its barriers differed from our DFT code's by a mean 0.004 eV (0.6% of their mean size), and by at most 0.03."], "outcome": "The top is a saddle that was converged on DFT's forces, with a negative curvature along its mode. DFT relaxations from its two sides gave the structures before and after it. Those could stop at 0.05 eV/Å, so either may be a shelf and no true minimum.", "top_above_the_reactants_eV": {"rev-vdW-DF2": 1.05, "r²SCAN+rVV10": 1.15, "optB88-vdW": 1.08, "RPBE": 1.25, "range": "0.20 eV, 18% of their mean size (0.10 eV without RPBE)"}, "reaction_energy_eV": {"rev-vdW-DF2": -0.56, "r²SCAN+rVV10": -0.58, "optB88-vdW": -0.59, "RPBE": -0.42, "range": "0.17 eV, 32% of their mean size (0.03 eV without RPBE)", "signs": "agree"}, "rates": {"about": "By transition-state theory, at kT/h over the highest in free energy of the top and the two sides, with no tunnelling, diffusion or count of equivalent paths. Where two fragments meet, a constant is per site, and is to be multiplied by both coverages. The adsorbate's atoms vibrate harmonically on a rigid slab, with imaginary modes and those under 50 cm⁻¹ raised to that, which understates the entropy of what is loosely bound.", "°C": [200, 300, 400], "forward": {"rev-vdW-DF2_zero_point_change_to_the_top_eV": -0.22, "rev-vdW-DF2_prefactor_over_the_top_at_300_°C_per_s": "8.0e+12", "log10_rate_constant_per_s": {"rev-vdW-DF2": [4.0, 5.6, 6.8], "r²SCAN+rVV10": [2.9, 4.7, 6.0], "optB88-vdW": [3.6, 5.3, 6.5], "RPBE": [1.9, 3.9, 5.3], "range": [2.1, 1.7, 1.5], "range_without_RPBE": [1.1, 0.9, 0.8]}}, "backward": {"rev-vdW-DF2_zero_point_change_to_the_top_eV": -0.02, "rev-vdW-DF2_prefactor_over_the_top_at_300_°C_per_s": "7.9e+12", "log10_rate_constant_per_s": {"rev-vdW-DF2": [-4.0, -1.0, 1.1], "r²SCAN+rVV10": [-5.3, -2.1, 0.1], "optB88-vdW": [-4.7, -1.6, 0.6], "RPBE": [-4.6, -1.5, 0.6], "range": [1.3, 1.1, 1.0], "range_without_RPBE": [1.3, 1.1, 1.0]}}}, "in_rev-vdW-DF2": {"apart": {"NH2N*": "N to 3 Mo; N to 1 Mo", "H*": "H to 2 Mo", "NHN*": "N to 3 Mo (×2)"}, "along_the_path": {"before": {"eV_against_the_top_on_the_structures_mesh": -0.76, "parting_N2–H4_Å": 1.03, "bonded": "N to 3 Mo; N to 1 Mo"}, "top": {"eV_against_the_top_on_the_structures_mesh": 0.0, "parting_N2–H4_Å": 1.38, "bonded": "N to 3 Mo (×2); H to 1 Mo"}, "after": {"eV_against_the_top_on_the_structures_mesh": -1.39, "parting_N2–H4_Å": 2.87, "bonded": "N to 3 Mo (×2); H to 3 Mo"}}, "at_the_top": {"bonds_to_the_slab_Å": {"N1–Mo(s)": [2.1, 2.1, 2.11], "N2–Mo(s)": [2.37, 2.46, 2.65], "H4–Mo(s)": [1.89]}, "own_bonds_Å": {"N1–N2": 1.46, "N2–H3": 1.03}, "bader_charge_e": -1.24, "bader_charges_e": {"N1": -0.91, "N2": -0.74, "H3": 0.37, "H4": 0.03}, "work_function_eV": {"clean": 4.45, "with_it": 4.19}, "d_band_centre_of_the_bonded_atoms_when_clean_eV": -0.19, "largest_move_of_a_slab_atom_Å": 0.15, "wavenumbers_cm-1": "1326i 230 294 348 407 443 659 756 920 1188 1443 3226", "structure_Å": "N1 0.00 0.00 0.23; N2 -0.74 -0.97 1.04; H3 -0.64 -0.75 2.04; H4 0.22 -1.92 0.77; Mo(s) -0.96 -0.55 -1.57; Mo(s) 1.91 -0.07 -0.64; Mo(s) -0.05 1.91 -0.65; Mo(s) -2.87 -1.31 0.07; Mo(s) -0.94 -3.20 0.00"}}, "run_times": ["a search for a fragment's poses with the learned potential PET-MAD (70 atoms): 148 s on 16 vCPUs (AMD EPYC).", "a search for a step's saddles with the learned potential PET-MAD (70 atoms): 735 s on 16 vCPUs (AMD EPYC).", "rev-vdW-DF2 search for a saddle and its ends in our DFT code, with the learned potential PET-MAD choosing the steps (70 atoms): 1,004 s on 16 vCPUs (AMD EPYC).", "rev-vdW-DF2 relaxation of a slab in our DFT code (66 atoms): 29 s on 16 vCPUs (AMD EPYC).", "rev-vdW-DF2 single point on a slab in our DFT code, with a search for lower electronic states, 3 runs (66 to 70 atoms): 15 to 383 s each on 16 vCPUs (AMD EPYC).", "r²SCAN+rVV10 single point on a slab in our DFT code, with a search for lower electronic states, 2 runs (66 to 70 atoms): 109 to 231 s each on 16 vCPUs (AMD EPYC).", "optB88-vdW single point on a slab in our DFT code, with a search for lower electronic states, 2 runs (66 to 70 atoms): 31 to 60 s each on 16 vCPUs (AMD EPYC, Intel Xeon).", "RPBE single point on a slab in our DFT code, with a search for lower electronic states, 2 runs (66 to 70 atoms): 29 to 37 s each on 16 vCPUs (AMD EPYC).", "searches for saddles and their ends with a learned potential, and not DFT (70 atoms): 17 s on one shared H100.", "rev-vdW-DF2 force constants of an adsorbate by finite differences in our DFT code (70 atoms): 473 s on 16 vCPUs (AMD EPYC)."]}